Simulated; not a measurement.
{"step": "SiH* → H* + Si*", "covered_by": "SiCl*, 8 in the cell, or 7.1 a nm²", "face": "Mo(110)", "about": "Part of a network of reactions for the thermal atomic layer deposition of Mo on itself. The slab was cut from the crystal at rev-vdW-DF2's lattice (a = 3.149 Å), and is 6.7 Å thick, with its lowest 50% of atoms held. In rev-vdW-DF2's tests of this slab with Cl, CO and an adatom, a finer k-mesh than the energies' moved an energy of adsorption by up to 0.03 eV (1.5%), a wider cell (where the site was the same) by 0.02 eV (0.8%), and more held layers by 0.02 eV (0.9%), where the percentages are of those energies' mean size. ", "method": "Plane-wave PAW DFT in our DFT code. rev-vdW-DF2 made the structures and vibrations, from starts that learned potentials proposed, and r²SCAN+rVV10, optB88-vdW and RPBE are single points on those structures. optB88-vdW is close kin to rev-vdW-DF2, so their agreement shows little. RPBE has no dispersion, so it binds large fragments too weakly, to the slab and to each other. A star marks what is adsorbed. Energies are electronic, with no zero-point energy unless they say so. PET-MAD ran with D3 dispersion. The slab is Mo64, with its lowest 32 atoms held, in a cell of 1.12 nm² by 25 Å, with a dipole correction. Its k-mesh is 2×2 shifted for structures and 3×3 for energies, which are extrapolated from a Gaussian smearing of 0.2 eV. Each energy had a search for lower electronic states. rev-vdW-DF2's also tested for a magnet, and the other methods have spin only where it found one. In a bond or a structure the slab's atoms are marked (s) and the layer's (l), and z is from the slab's highest atom under the layer alone. Atoms count as bonded within 1.22 times the sum of their covalent radii plus 0.1 Å, and hollows of different stacking aren't told apart. Wavenumbers are with the slab held still, so by the reduced mass the stretch of a bond to one of its atoms is too low, by up to about half where that atom is much the lighter. The layer is held still too, so the stretch of a heavy atom's bond to one of its light atoms can be several times too low. The layer's copies are spectators, and whatever the equation names is added to them. Every structure has that same count, which stay whole on the slab but are arranged anew, and its energy is taken against the layer alone, as its own search arranged it, which needn't be the lowest way. What is added can squeeze the spectators into the rest of a small cell, which can cost more than on a wide face at this coverage. Only a metal atom that is added, bare or in a complex, may bond to spectators, and not if one of its ligands is their like. Any other bond to one counts as another species, and so as another step. Whether such a layer would form, or last at a process's temperature, isn't tested here. Each reactant and product is at its lowest found, in a cell of its own with the whole layer.", "the_layer_alone_in_rev-vdW-DF2": {"copies_by_their_bonds": {"Si to 4 Mo": 8}}, "search": "The learned potential PET-MAD began 18 scans and 40 guesses with the bonds half made, tried tops in 80 further arrangements of the spectators, and refined the lowest. DFT tried 1 of its lowest paths, and a lower one may exist. Moves between sites, of the spectators too, are taken to be faster than the step.", "known_errors": ["Against 15 barriers of small molecules on Ru, Rh, Ir and NiAl, derived from measurements (three are those of functionals that match molecular beams, one of them RPBE), the mean absolute error was 0.41 eV (46% of the mean size) in rev-vdW-DF2, 0.50 (55%) in r²SCAN+rVV10, 0.35 (39%) in optB88-vdW and 0.16 (18%) in RPBE. On average rev-vdW-DF2 put the 7 from the gas 0.56 eV (77%) too low, the 5 splittings on the surface 0.29 eV (31%) too low and the 3 recombinations 0.28 eV (22%) too high. In rev-vdW-DF2, 29 differences between them of over 0.2 eV (0.87 on average) were 58% off, and 86% had the right sign. So rev-vdW-DF2 missed our pass mark (0.2 eV and 25%, with differences under 50% off and 85% right in sign). RPBE met it. Trends between faces are barely tested. No measured case had a halogen, a precursor or a large ligand, or was on Mo or a silicide.", "That check is of clean faces. Among spectators only two values were checked, water's binding among O on Ru and CO's barrier to burning among O on Rh (with 0.44 of a layer, against the measured 0.5), and the mean absolute error was 0.18 eV (20% of the mean size) in rev-vdW-DF2, 0.33 (37%) in r²SCAN+rVV10, 0.18 (21%) in optB88-vdW and 0.27 (30%) in RPBE. These are too few for a pass.", "A lower arrangement may exist. A fragment that is no step's reactant has seldom had such a start.", "Of 161 random states and tops on covered faces, a search twice as long from another seed found one lower by over 0.1 eV for 29 (18%), by 1.12 eV at most, and only a higher one for 25. It found one for 1 of the 2 that had none.", "In 14 random cases with no spin in the narrower cells, VASP's r²SCAN+rVV10 gave the saddles' heights over their two ends within 0.008 eV of this program's on average (1.0% of their mean size), and 0.04 eV at worst."], "outcome": "On the lowest proposed path DFT found no saddle, and its start relaxed straight to the products. The top is no stationary point: DFT relaxed it with its reacting coordinates held where PET-MAD's path was highest, and with springs on any other bond within the adsorbate that was about to part.", "top_above_the_reactants_eV": {"covered": {"r²SCAN+rVV10": 1.88, "optB88-vdW": 1.76, "RPBE": 1.85}, "clean": {"rev-vdW-DF2": 0.33, "r²SCAN+rVV10": 0.41, "optB88-vdW": 0.35, "RPBE": 0.41}}, "top_above_the_products_eV": {"covered": {"r²SCAN+rVV10": 1.1, "optB88-vdW": 1.04, "RPBE": 1.07}, "clean": {"rev-vdW-DF2": 0.7, "r²SCAN+rVV10": 0.79, "optB88-vdW": 0.69, "RPBE": 0.68}}, "reaction_energy_eV": {"covered": {"rev-vdW-DF2": 0.66, "r²SCAN+rVV10": 0.78, "optB88-vdW": 0.72, "RPBE": 0.78, "range": "0.12 eV, 16% of their mean size (0.12 eV without RPBE)", "signs": "agree"}, "clean": {"rev-vdW-DF2": -0.37, "r²SCAN+rVV10": -0.38, "optB88-vdW": -0.34, "RPBE": -0.27}}, "rates": {"about": "By transition-state theory, at kT/h over the highest in free energy of the top and the two sides, with no tunnelling, diffusion or count of equivalent paths. Where two fragments meet, a constant is per site, and is to be multiplied by both coverages. The adsorbate's atoms vibrate harmonically on a rigid slab, with imaginary modes and those under 50 cm⁻¹ raised to that, which understates the entropy of what is loosely bound. They leave out the layer's own vibrations and the entropy of its arrangements.", "°C": [200, 300, 400], "forward": {"rev-vdW-DF2_zero_point_change_to_the_top_eV": 0.01, "rev-vdW-DF2_prefactor_over_the_top_at_300_°C_per_s": "1.0e+13", "log10_rate_constant_per_s": {"rev-vdW-DF2": [-5.5, -2.2, 0.1], "r²SCAN+rVV10": [-7.2, -3.7, -1.2], "optB88-vdW": [-5.9, -2.6, -0.2], "RPBE": [-6.8, -3.3, -0.9], "range": [1.7, 1.5, 1.3], "range_without_RPBE": [1.7, 1.5, 1.3]}}, "backward": {"rev-vdW-DF2_zero_point_change_to_the_top_eV": 0.03, "rev-vdW-DF2_prefactor_over_the_top_at_300_°C_per_s": "8.8e+12", "log10_rate_constant_per_s": {"rev-vdW-DF2": [1.3, 3.4, 4.8], "r²SCAN+rVV10": [0.8, 3.0, 4.5], "optB88-vdW": [1.5, 3.6, 5.0], "RPBE": [1.2, 3.3, 4.7], "range": [0.7, 0.6, 0.5], "range_without_RPBE": [0.7, 0.6, 0.5]}}}, "in_rev-vdW-DF2": {"apart": {"SiH*": "Si to 4 Mo", "H*": "H to 3 Mo", "Si*": "Si to 4 Mo"}, "along_the_path": {"top": {"eV_against_the_top_on_the_structures_mesh": 0.0, "parting_Si1–H2_Å": 2.38, "bonded": "Si to 3 Mo; H to 3 Mo"}, "after": {"eV_against_the_top_on_the_structures_mesh": -1.13, "parting_Si1–H2_Å": 2.85, "bonded": "Si to 3 Mo; H to 3 Mo"}}, "at_the_top": {"bonds_to_the_slab_Å": {"Si1–Mo(s)": [2.55, 2.6, 2.64], "H2–Mo(s)": [1.76, 1.76, 1.76]}, "bader_charge_e": -0.46, "bader_charges_e": {"Si1": 0.03, "H2": -0.49}, "work_function_eV": {"the_layer_alone": 5.35, "with_it": 5.29}, "wavenumbers_cm-1": "819i 143 156 264 1688 1932", "to_the_nearest_spectators_Å": ["Si1–Si(l) 3.16", "Si1–Si(l) 3.28", "Si1–Si(l) 3.29"], "structure_Å": "Si1 0.00 0.00 1.91; H2 -1.03 0.79 -0.09; Mo(s) 1.31 -0.89 -0.09; Mo(s) 0.47 1.71 -0.04; Mo(s) -1.41 -0.93 -0.07; Mo(s) -2.46 1.82 -0.04; Si(l) -2.68 -1.67 1.90; Si(l) 1.13 3.08 1.84; Si(l) 2.70 -1.89 1.83"}}, "run_times": ["a search for a fragment's layers with the learned potential PET-MAD (96 atoms): 3,841 s on 16 vCPUs (AMD EPYC).", "anneals by molecular dynamics, and relaxations with a learned potential, and not DFT (80 atoms): 111 s on one shared H100.", "relaxations with a learned potential, and not DFT (80 atoms): 1 s on one shared H100.", "rev-vdW-DF2 relaxation of a slab in our DFT code, 4 runs (80 atoms): 42 to 86 s each on 16 vCPUs (AMD EPYC).", "rev-vdW-DF2 single point on a slab in our DFT code, with a search for lower electronic states, 3 runs (80 to 82 atoms): 27 to 339 s each on 16 vCPUs (AMD EPYC).", "a search for a fragment's poses with the learned potential PET-MAD (66 atoms): 51 s on 16 vCPUs (AMD EPYC).", "a search for a step's saddles with the learned potential PET-MAD, 2 runs (66 to 82 atoms): 449 to 1,104 s each on 16 vCPUs (AMD EPYC).", "a search for a fragment's poses among spectators with the learned potential PET-MAD (82 atoms): 346 s on 16 vCPUs (Intel Xeon).", "rev-vdW-DF2 search for a saddle and its ends in our DFT code, with the learned potential PET-MAD choosing the steps (82 atoms): 1,690 s on 16 vCPUs (Intel Xeon).", "r²SCAN+rVV10 single point on a slab in our DFT code, with a search for lower electronic states, 2 runs (80 to 82 atoms): 116 to 364 s each on 16 vCPUs (AMD EPYC, Intel Xeon).", "optB88-vdW single point on a slab in our DFT code, with a search for lower electronic states, 2 runs (80 to 82 atoms): 50 to 59 s each on 16 vCPUs (AMD EPYC).", "RPBE single point on a slab in our DFT code, with a search for lower electronic states, 2 runs (80 to 82 atoms): 40 to 42 s each on 16 vCPUs (AMD EPYC).", "rev-vdW-DF2 force constants of an adsorbate by finite differences in our DFT code (82 atoms): 553 s on 16 vCPUs (Intel Xeon)."]}